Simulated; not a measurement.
{"material": "amorphous TiO₂", "defect": "Si in place of O", "method": "These results are calculated by density functional theory, in the hybrid HSE06 unless a key names another functional. The film is modelled by 6 periodic cells, with no surface, which were chosen from 8 for a low energy and a wide gap. First the learned potential PET-MAD-S 1.6 quenched them from the melt at about 50 K/ps, with springs to keep hot anions from pairing. r²SCAN then aged each by keeping whichever of over 100 local disturbances lowered it, and r²SCAN+rVV10 relaxed it to zero stress. Plain r²SCAN then relaxed its atoms once more. Each site is a random O atom of a cell. The film only relaxes about the defect, and isn't melted or annealed with it, so an impurity that was there during growth may be bonded otherwise. Our plane-wave PAW DFT code relaxed each charge at fixed volume and spin, first in r²SCAN (500 eV) from distorted starts and from the neighbouring charges' structures, and then in HSE06 (450 eV) from the best of those, at Γ. Spin–orbit coupling and zero-point motion are left out. Charged cells have Kumagai and Oba's correction, and vertical levels that of Gake et al., both in our own code, with the film's dielectric constants from perturbation theory in r²SCAN, at Γ in one to three of its cells. A carrier that is trapped away from the defect gets a point charge of its own, even in a neutral cell. Where such a neutral has one pair and no spin, the defect's point charge is shifted by the dipole of the ions' moves. With a distant carrier the correction is rough, and can be off by more than the error stated below.", "known_error": "In our tests, mostly on vacancies, H and main-group guests in oxides and nitrides, a site's thermodynamic level in HSE06 moved by 0.05 eV in VASP at the same structures (root mean square), by 0.2 in a cell four times as large, and by 0.2 with 60% more starts, which moved a mean of six sites by 0.1. Most hardly moved, and a few by 1 eV or more. Those starts moved HSE06's vertical levels by 0.4 eV, and formation energies in both HSE06 and r²SCAN by 0.2, apart from two sites in Si₃N₄. Where we compared them, HSE06's gaps of such cells lay from about 1.5 eV under measured ones (SiO₂ and AlN) to about 1 over (Nb₂O₅), so whether a level near an edge is in a real film's gap isn't settled.", "check_against_measurements": "In HSE06, eleven vertical levels in amorphous oxides were 0.9 eV from measured absorption, photoemission and detrapping energies (root mean square), which misses our bar of 0.6, though an absorption also has the attraction that these leave out. The error in a change was 1.2 eV, against 2.1 for predicting none. HSE06's thermodynamic levels in two silicate glasses failed against redox potentials in melts: under 80% of pairs were in order, and changes were worse than predicting none. A melt compensates each charge and these cells don't, and the errors follow the defect's charge, by about 1 eV for each unit.", "definitions": "A level is the Fermi level at which two relaxed charges are equal in energy, whatever barrier lies between them. A vertical level keeps the atoms of its first charge, and has no attraction between electron and hole. Each method's edges are its own highest filled and lowest empty levels of the same cell with nothing added. They can be tail states, and they and the film's own traps can lie on the miscoordinated atoms that a fast quench leaves. U is the level at which a charge gains an electron less that at which it loses one. It is given only at sites where every carrier is on or beside the defect, so its mean needn't be the difference of the mean levels. A carrier counts as spread if under about half of it lies in a sphere of 15 atoms' volume. So small a cell can't hold a shallow, hydrogen-like state. A state with no unpaired electron is spin-restricted. Each method has its own state of each charge, which is the lowest that it found before any correction, except that one with a spread carrier has to be 0.7 eV lower to count, and one with a carrier trapped elsewhere 0.5 eV. Charges that weren't tried can be lower, as the film itself can trap further carriers. A bond is any contact within 0.45 Å of the covalent radii's sum that no third atom bridges at over 80°. But two cations, or two anions, that have two N or O neighbours in common count as bonded only if they share a filled orbital near the gap. Formation energies have the Fermi level at the method's own valence edge, and exchange atoms with Si and O₂ molecules. They leave out what the glass itself gained, where undoing the defect shows a gain. An atom's spin or share is that in its Voronoi cell. Where a state lists contacts between the film's cations, two that have an N or O neighbour in common appear only if they share a filled orbital near the gap. A real bond can be missing from that list.", "charges_tried": ["+2", "+1", "0", "−1", "−2"], "site": "3 of 6", "place_angstrom": [4.7, 3.18, 0.64], "bonds_of_the_O_that_was_there_in_r2scan": "Ti at 1.96, Ti at 2.01, Ti at 2.02, Ti at 2.28 Å", "the_host_cells_atoms_by_number_of_bonds_in_r2scan": {"O": {"2": 15, "3": 51, "4": 6}, "Ti": {"5": 11, "6": 23, "7": 2}}, "structure_before_relaxing_made_from_the_r2scan_host": {"lattice_angstrom": [[10.487, 0.106, 0.014], [0.114, 10.981, 0.241], [0.017, 0.239, 10.713]], "positions_angstrom": {"O1": [6.76, 10.45, 10.22], "O2": [5.53, 4.83, 2.28], "O3": [4.77, 5.55, 10.15], "O4": [4.25, 8.07, 8.54], "O5": [6.57, 1.28, 1.33], "O6": [2.35, 3.66, 6.35], "O7": [2.44, 10.53, 4.53], "O8": [7.01, 5.62, 9.1], "O9": [0.89, 9.74, 0.11], "O10": [2.96, 9.18, 2.09], "O11": [5.14, 6.14, 7.32], "O12": [2.54, 11.28, 7.85], "O13": [1.26, 11.02, 2.43], "O14": [10.51, 5.24, 1.99], "O15": [5.25, 8.4, 5.93], "O16": [8.03, 5.24, 6.68], "O17": [10.33, 3.77, 10.89], "O18": [1.51, 1.32, -0.18], "O19": [10.34, 4.93, 7.31], "O20": [3.52, 6.74, 1.22], "O21": [10.3, 7.32, 6.8], "O22": [0.78, 2.41, 7.95], "O23": [7.03, 9.34, 4.1], "O24": [3.74, 6.77, 4.85], "O25": [6.07, 3.58, 7.82], "O26": [0.74, 2.7, 3.22], "O27": [9.84, 6.08, 9.46], "O28": [2.83, 9.12, 6.83], "O29": [0.33, 7.08, 0.6], "O30": [8.21, 10.33, 1.95], "O31": [8.21, 3.77, 2.57], "O32": [4.35, 1.87, 6.59], "O33": [9.52, 1.55, 1.7], "O34": [2.28, 6.34, 6.64], "O35": [9.49, 0.78, 10.05], "O36": [1.32, 7.17, 3.48], "O37": [3.7, 0.89, 0.93], "O38": [1.83, 5.41, 9.43], "O39": [3.73, 10.24, 10.18], "O40": [3.15, 4.97, 3.31], "O41": [10.23, 10.97, 6.58], "O42": [1.46, 1.49, 5.5], "O43": [0.58, 9.13, 5.17], "O44": [6.75, 1.93, 5.93], "O45": [3.51, 2.12, 3.72], "O46": [2.32, 4.02, 0.86], "O47": [6.95, 8.31, 8.52], "O48": [8.75, 9.08, 10.48], "O49": [0.47, 4.95, 4.96], "O50": [6.54, 6.06, 4.81], "O51": [5.69, 9.83, 1.75], "O52": [7.14, 3.56, 0.11], "O53": [5.52, 7.39, 3.0], "O54": [8.14, 7.61, 2.1], "O55": [1.34, 7.93, 8.83], "O56": [5.59, 1.83, 9.49], "O57": [9.43, 2.62, 5.8], "O58": [5.1, 4.12, 5.14], "O59": [5.49, 11.17, 4.68], "O60": [5.88, 7.73, 0.26], "O61": [5.42, 10.62, 7.65], "O62": [3.34, 3.02, 9.01], "O63": [6.24, 2.22, 3.41], "O64": [7.73, 0.83, 7.91], "O65": [9.6, 9.26, 8.29], "O66": [8.37, 7.79, 5.57], "O67": [8.86, 3.25, 8.81], "O68": [8.22, 0.63, 4.18], "O69": [10.38, 9.05, 2.5], "O70": [9.11, 6.4, 3.88], "O71": [7.87, 10.01, 6.6], "Ti72": [10.1, 7.09, 2.41], "Ti73": [6.88, 0.27, 3.06], "Ti74": [0.61, 5.41, 10.81], "Ti75": [2.98, 2.71, 10.76], "Ti76": [8.49, 1.1, 5.98], "Ti77": [5.48, 0.38, 0.22], "Ti78": [4.95, 5.67, 3.89], "Ti79": [7.42, 7.51, 3.91], "Ti80": [9.43, 6.11, 5.74], "Ti81": [3.8, 7.49, 6.71], "Ti82": [4.58, 8.16, 1.65], "Ti83": [1.9, 1.37, 3.67], "Ti84": [1.07, 6.27, 8.04], "Ti85": [3.83, 9.94, 8.34], "Ti86": [7.85, 9.9, 8.75], "Ti87": [0.51, 3.39, 6.18], "Ti88": [2.47, 10.56, 0.81], "Ti89": [1.44, 9.22, 3.44], "Ti90": [6.04, 1.59, 7.64], "Ti91": [1.59, 10.61, 6.23], "Ti92": [5.01, 2.14, 4.78], "Ti93": [0.11, 8.61, 9.93], "Ti94": [6.15, 4.94, 6.49], "Ti95": [5.8, 7.1, 9.22], "Ti96": [2.7, 2.28, 7.46], "Ti97": [3.92, 4.97, 1.14], "Ti98": [9.79, -0.08, 1.13], "Ti99": [6.17, 9.84, 5.77], "Ti100": [9.58, 9.05, 6.4], "Ti101": [9.91, 3.35, 2.09], "Ti102": [5.78, 3.96, 9.72], "Ti103": [6.61, 3.27, 1.87], "Ti104": [2.11, 5.84, 4.5], "Ti105": [8.69, 4.97, 8.52], "Ti106": [7.34, 8.94, 0.95], "Ti107": [10.29, 2.3, 9.58], "Si108": [4.7, 3.18, 0.64]}}, "gap_in_hse06_ev": 4.27, "gap_in_r2scan_ev": 3.01, "levels": [{"charges": "+2/+1", "above_valence_edge_in_hse06_ev": 3.56, "below_conduction_edge_in_hse06_ev": 0.7, "above_valence_edge_in_r2scan_ev": 2.94, "notes_on_hse06": ["Here a carrier lies mainly on the film's atoms beyond the defect's first neighbours at charge +2 and +1, in a trap that the film has anyway or that the defect made."]}, {"charges": "+1/0", "above_valence_edge_in_hse06_ev": 3.64, "below_conduction_edge_in_hse06_ev": 0.62, "notes_on_hse06": ["Here a carrier lies mainly on the film's atoms beyond the defect's first neighbours at charge +1 and 0, in a trap that the film has anyway or that the defect made."]}, {"charges": "0/−1", "above_valence_edge_in_hse06_ev": null, "below_conduction_edge_in_hse06_ev": null, "notes_on_hse06": ["Here there is no value, as our model of point charges can't reliably place the carriers of charge −1."]}, {"charges": "−1/−2", "above_valence_edge_in_hse06_ev": null, "below_conduction_edge_in_hse06_ev": null, "notes_on_hse06": ["Here there is no value, as our model of point charges can't reliably place the carriers of charge −1."]}, {"charges": "+1/−1", "above_valence_edge_in_hse06_ev": null, "below_conduction_edge_in_hse06_ev": null, "notes_on_hse06": ["Here there is no value, as our model of point charges can't reliably place the carriers of charge −1."]}], "states_in_hse06": [{"charge": "+2", "unpaired_electrons": 2, "carriers": "some trapped elsewhere in the film", "lowest_of_the_charges_tried_at_fermi_levels": "unknown, as one charge has no reliable energy", "formation_energy_in_r2scan_ev": -1.94, "correction_included_in_hse06_ev": 0.46, "bonds_of_the_added_Si": "O at 1.67, O at 1.67, O at 1.68, Ti at 2.59 Å", "new_bonds_between_anions": ["O5–Si108 at 1.67 Å", "O37–Si108 at 1.67 Å", "O45–Si108 at 1.68 Å"], "atoms_with_most_spin": [{"atom": "Ti94", "spin": 0.8, "from_the_added_atom_angstrom": 5.8, "bonds": "O at 1.87, O at 1.95, O at 1.96, O at 2.05, O at 2.13 Å"}, {"atom": "Ti87", "spin": 0.55, "from_the_added_atom_angstrom": 5.9, "bonds": "O at 1.81, O at 1.95, O at 1.97, O at 2.01, O at 2.05, O at 2.55 Å"}, {"atom": "Ti96", "spin": 0.22, "from_the_added_atom_angstrom": 5.4, "bonds": "O at 1.86, O at 1.91, O at 1.94, O at 1.94, O at 1.98, O at 2.21 Å"}], "other_minima": [{"uncorrected_energy_over_this_in_hse06_ev": 0.07, "unpaired_electrons": 2}, {"uncorrected_energy_over_this_in_hse06_ev": 0.4, "unpaired_electrons": 0}, {"uncorrected_energy_over_this_in_hse06_ev": 1.54, "unpaired_electrons": 0}], "unpaired_electrons_tried_in_either_method": [0, 2], "starts": {"HSE06": 8, "r²SCAN": 23}, "largest_force_ev_per_angstrom": 0.032, "relaxed_positions_of_atoms_that_moved_over_0.15_angstrom": {"O1": [6.65, 10.38, 10.13], "O2": [5.75, 4.8, 2.27], "O3": [4.94, 4.56, 10.42], "O4": [4.23, 8.24, 8.58], "O5": [5.59, 0.97, 1.54], "O6": [2.47, 3.8, 5.89], "O7": [2.51, 10.39, 4.34], "O8": [6.98, 5.65, 9.24], "O9": [0.57, 9.7, 0.16], "O10": [2.69, 9.03, 1.8], "O11": [5.11, 6.27, 7.49], "O12": [2.53, 11.37, 7.72], "O13": [0.99, 10.91, 2.38], "O14": [11.07, 5.16, 2.02], "O15": [5.06, 8.52, 5.93], "O16": [8.03, 5.6, 6.72], "O17": [10.37, 3.59, 10.84], "O18": [1.45, 1.18, -0.41], "O20": [3.18, 6.3, 0.82], "O21": [10.48, 7.47, 6.73], "O22": [0.97, 2.79, 7.94], "O24": [3.82, 6.42, 5.14], "O26": [0.97, 2.5, 3.09], "O27": [9.64, 6.66, 9.18], "O30": [7.95, 10.31, 1.93], "O31": [8.73, 4.02, 2.71], "O32": [4.45, 1.97, 6.47], "O33": [9.33, 1.61, 1.6], "O34": [2.28, 6.31, 6.88], "O35": [9.09, 0.69, 10.2], "O37": [3.09, 0.92, 1.59], "O38": [1.51, 5.13, 9.41], "O39": [3.71, 10.62, 10.15], "O40": [3.31, 4.86, 3.3], "O42": [1.7, 1.42, 5.3], "O43": [0.54, 9.27, 5.1], "O45": [3.87, 1.99, 3.58], "O46": [2.42, 3.79, 0.66], "O47": [6.99, 8.41, 8.39], "O48": [8.59, 9.0, 10.51], "O50": [6.52, 6.33, 4.7], "O51": [5.38, 9.5, 1.45], "O52": [7.3, 2.99, 0.5], "O53": [4.79, 7.29, 2.83], "O54": [7.64, 7.54, 2.1], "O55": [1.41, 7.83, 9.12], "O58": [5.42, 4.09, 4.95], "O59": [5.66, 11.23, 4.73], "O60": [5.7, 7.48, 0.11], "O62": [3.28, 2.84, 8.77], "O63": [6.61, 2.22, 3.34], "O66": [8.55, 7.94, 5.5], "O67": [8.41, 3.56, 9.04], "O68": [8.36, 0.5, 4.25], "O69": [10.21, 8.86, 2.56], "Ti72": [10.45, 6.95, 2.61], "Ti73": [7.01, 0.19, 3.19], "Ti74": [1.59, 5.82, 11.14], "Ti75": [1.77, 3.14, 9.65], "Ti77": [5.23, 0.06, -0.07], "Ti79": [7.56, 7.58, 3.93], "Ti80": [9.53, 6.24, 5.75], "Ti82": [4.18, 8.01, 1.39], "Ti83": [2.1, 1.13, 3.38], "Ti84": [0.95, 6.4, 8.13], "Ti86": [7.97, 10.01, 8.74], "Ti88": [2.09, 10.72, 0.69], "Ti91": [1.65, 10.62, 6.08], "Ti92": [5.33, 2.24, 4.88], "Ti93": [-0.11, 8.42, 10.0], "Ti94": [6.15, 5.14, 6.42], "Ti95": [5.87, 7.26, 9.03], "Ti96": [2.64, 2.26, 7.12], "Ti97": [4.06, 4.45, 1.26], "Ti98": [9.56, -0.22, 1.15], "Ti101": [10.32, 3.42, 2.03], "Ti102": [6.34, 3.81, 9.58], "Ti103": [7.1, 3.55, 2.24], "Ti104": [2.34, 5.28, 4.87], "Ti105": [8.7, 5.31, 8.48], "Ti106": [7.06, 8.71, 0.9], "Ti107": [8.95, 2.45, 10.49], "Si108": [4.33, 1.97, 1.96]}}, {"charge": "+1", "unpaired_electrons": 3, "carriers": "some trapped elsewhere in the film", "lowest_of_the_charges_tried_at_fermi_levels": "unknown, as one charge has no reliable energy", "formation_energy_in_r2scan_ev": 1.0, "correction_included_in_hse06_ev": 0.23, "bonds_of_the_added_Si": "O at 1.67, O at 1.68, O at 1.70, Ti at 2.58 Å", "new_bonds_between_anions": ["O5–Si108 at 1.67 Å", "O37–Si108 at 1.68 Å", "O45–Si108 at 1.70 Å"], "atoms_with_most_spin": [{"atom": "Ti94", "spin": 0.81, "from_the_added_atom_angstrom": 5.7, "bonds": "O at 1.87, O at 1.95, O at 1.96, O at 2.05, O at 2.12 Å"}, {"atom": "Ti97", "spin": 0.69, "from_the_added_atom_angstrom": 2.6, "bonds": "O at 1.87, O at 1.96, O at 2.09, O at 2.14, O at 2.15, Si at 2.58 Å"}, {"atom": "Ti87", "spin": 0.57, "from_the_added_atom_angstrom": 5.9, "bonds": "O at 1.81, O at 1.94, O at 1.98, O at 2.02, O at 2.06, O at 2.55 Å"}, {"atom": "Ti96", "spin": 0.2, "from_the_added_atom_angstrom": 5.5, "bonds": "O at 1.85, O at 1.91, O at 1.92, O at 1.95, O at 1.99, O at 2.22 Å"}], "other_minima": [{"uncorrected_energy_over_this_in_hse06_ev": 0.0, "unpaired_electrons": 1}, {"uncorrected_energy_over_this_in_hse06_ev": 0.45, "unpaired_electrons": 3}, {"uncorrected_energy_over_this_in_hse06_ev": 1.3, "unpaired_electrons": 3}, {"uncorrected_energy_over_this_in_hse06_ev": 1.33, "unpaired_electrons": 1}, {"uncorrected_energy_over_this_in_hse06_ev": 1.9, "unpaired_electrons": 1}, {"uncorrected_energy_over_this_in_hse06_ev": 1.93, "unpaired_electrons": 3}], "unpaired_electrons_tried_in_either_method": [1, 3], "starts": {"HSE06": 10, "r²SCAN": 34}, "largest_force_ev_per_angstrom": 0.028, "relaxed_positions_of_atoms_that_moved_over_0.15_angstrom": {"O1": [6.65, 10.37, 10.13], "O2": [5.84, 4.88, 2.3], "O3": [4.9, 4.6, 10.38], "O4": [4.22, 8.23, 8.58], "O5": [5.62, 0.92, 1.56], "O6": [2.48, 3.79, 5.89], "O7": [2.51, 10.38, 4.33], "O9": [0.57, 9.69, 0.15], "O10": [2.69, 9.03, 1.79], "O11": [5.11, 6.27, 7.49], "O12": [2.52, 11.36, 7.72], "O13": [1.0, 10.91, 2.36], "O14": [11.06, 5.14, 2.05], "O15": [5.07, 8.51, 5.93], "O16": [8.03, 5.58, 6.71], "O17": [10.34, 3.59, 10.83], "O18": [1.43, 1.18, -0.41], "O20": [3.2, 6.35, 0.81], "O21": [10.48, 7.47, 6.72], "O22": [0.96, 2.78, 7.93], "O24": [3.84, 6.41, 5.16], "O26": [0.96, 2.48, 3.08], "O27": [9.65, 6.65, 9.17], "O30": [7.95, 10.29, 1.93], "O31": [8.72, 3.99, 2.7], "O32": [4.44, 1.96, 6.48], "O33": [9.32, 1.59, 1.58], "O34": [2.28, 6.3, 6.87], "O35": [9.07, 0.68, 10.17], "O36": [1.46, 7.22, 3.5], "O37": [3.12, 0.9, 1.58], "O38": [1.53, 5.14, 9.41], "O39": [3.7, 10.6, 10.14], "O40": [3.32, 4.85, 3.3], "O42": [1.7, 1.41, 5.29], "O43": [0.53, 9.27, 5.09], "O45": [3.86, 1.96, 3.59], "O46": [2.35, 3.73, 0.65], "O47": [6.98, 8.4, 8.4], "O48": [8.59, 8.99, 10.51], "O50": [6.51, 6.33, 4.71], "O51": [5.37, 9.49, 1.43], "O52": [7.28, 3.01, 0.47], "O53": [4.77, 7.34, 2.87], "O54": [7.64, 7.53, 2.1], "O55": [1.39, 7.88, 9.07], "O58": [5.41, 4.08, 4.95], "O59": [5.65, 11.22, 4.74], "O60": [5.71, 7.47, 0.11], "O62": [3.26, 2.83, 8.77], "O63": [6.59, 2.22, 3.35], "O66": [8.55, 7.93, 5.51], "O67": [8.44, 3.54, 9.0], "O68": [8.36, 0.51, 4.25], "O69": [10.22, 8.85, 2.55], "Ti72": [10.46, 6.94, 2.59], "Ti73": [6.99, 0.18, 3.19], "Ti74": [1.65, 5.74, 11.18], "Ti75": [1.76, 3.14, 9.67], "Ti77": [5.22, 0.04, -0.06], "Ti79": [7.56, 7.57, 3.93], "Ti80": [9.54, 6.24, 5.74], "Ti82": [4.16, 7.99, 1.39], "Ti83": [2.11, 1.12, 3.36], "Ti84": [0.94, 6.4, 8.14], "Ti86": [7.97, 10.01, 8.75], "Ti88": [2.09, 10.72, 0.68], "Ti89": [1.36, 9.12, 3.33], "Ti91": [1.64, 10.61, 6.07], "Ti92": [5.32, 2.24, 4.89], "Ti93": [-0.11, 8.38, 10.01], "Ti94": [6.14, 5.13, 6.42], "Ti95": [5.87, 7.24, 9.04], "Ti96": [2.63, 2.24, 7.13], "Ti97": [4.04, 4.44, 1.33], "Ti98": [9.56, -0.23, 1.13], "Ti101": [10.3, 3.41, 2.01], "Ti102": [6.26, 3.84, 9.62], "Ti103": [7.07, 3.55, 2.23], "Ti104": [2.35, 5.28, 4.9], "Ti105": [8.7, 5.28, 8.47], "Ti106": [7.06, 8.7, 0.9], "Ti107": [8.92, 2.45, 10.46], "Si108": [4.37, 1.95, 1.97]}}, {"charge": "0", "unpaired_electrons": 2, "carriers": "some trapped elsewhere in the film", "lowest_of_the_charges_tried_at_fermi_levels": "unknown, as one charge has no reliable energy", "correction_included_in_hse06_ev": 0.16, "bonds_of_the_added_Si": "O at 1.67, O at 1.67, O at 1.69, Ti at 2.57 Å", "new_bonds_between_anions": ["O5–Si108 at 1.67 Å", "O37–Si108 at 1.67 Å", "O45–Si108 at 1.69 Å"], "atoms_with_most_spin": [{"atom": "Ti94", "spin": 0.81, "from_the_added_atom_angstrom": 5.8, "bonds": "O at 1.86, O at 1.95, O at 1.96, O at 2.05, O at 2.11 Å"}, {"atom": "Ti98", "spin": 0.81, "from_the_added_atom_angstrom": 5.9, "bonds": "O at 1.98, O at 2.02, O at 2.06, O at 2.18, O at 2.19, O at 2.22, O at 2.27 Å"}, {"atom": "Ti97", "spin": 0.66, "from_the_added_atom_angstrom": 2.6, "bonds": "O at 1.86, O at 1.95, O at 2.09, O at 2.13, O at 2.16, Si at 2.57 Å"}, {"atom": "Ti87", "spin": -0.6, "from_the_added_atom_angstrom": 5.9, "bonds": "O at 1.81, O at 1.95, O at 1.98, O at 2.02, O at 2.05, O at 2.56 Å"}], "other_minima": [{"uncorrected_energy_over_this_in_hse06_ev": 1.12, "unpaired_electrons": 0}, {"uncorrected_energy_over_this_in_hse06_ev": 1.22, "unpaired_electrons": 2}, {"uncorrected_energy_over_this_in_hse06_ev": 1.45, "unpaired_electrons": 2}, {"uncorrected_energy_over_this_in_hse06_ev": 1.58, "unpaired_electrons": 0}, {"uncorrected_energy_over_this_in_hse06_ev": 1.89, "unpaired_electrons": 0, "carriers": "on or beside the defect"}], "unpaired_electrons_tried_in_either_method": [0, 2], "starts": {"HSE06": 7, "r²SCAN": 38}, "largest_force_ev_per_angstrom": 0.02, "relaxed_positions_of_atoms_that_moved_over_0.15_angstrom": {"O1": [6.63, 10.37, 10.15], "O2": [5.82, 4.86, 2.29], "O3": [4.89, 4.59, 10.37], "O4": [4.25, 8.26, 8.59], "O5": [5.56, 0.94, 1.55], "O6": [2.46, 3.79, 5.89], "O7": [2.49, 10.35, 4.35], "O8": [7.01, 5.66, 9.27], "O9": [0.68, 9.58, 0.07], "O10": [2.66, 9.0, 1.83], "O11": [5.17, 6.31, 7.5], "O12": [2.5, 11.36, 7.71], "O13": [0.97, 10.84, 2.37], "O14": [11.06, 5.06, 2.06], "O15": [5.09, 8.53, 5.96], "O16": [8.02, 5.55, 6.73], "O17": [10.33, 3.55, 10.79], "O18": [1.38, 1.15, -0.42], "O20": [3.17, 6.32, 0.82], "O21": [10.47, 7.47, 6.77], "O22": [0.93, 2.76, 7.9], "O24": [3.86, 6.4, 5.18], "O26": [0.9, 2.41, 3.05], "O27": [9.65, 6.64, 9.21], "O29": [0.32, 6.9, 0.74], "O30": [7.79, 10.29, 1.95], "O31": [8.68, 4.02, 2.65], "O32": [4.41, 1.98, 6.46], "O33": [9.21, 1.63, 1.52], "O34": [2.3, 6.31, 6.88], "O35": [8.98, 0.58, 10.02], "O36": [1.49, 7.17, 3.56], "O37": [3.07, 0.92, 1.59], "O38": [1.51, 5.1, 9.4], "O39": [3.68, 10.61, 10.14], "O40": [3.3, 4.85, 3.31], "O42": [1.67, 1.39, 5.29], "O43": [0.5, 9.26, 5.12], "O45": [3.83, 1.95, 3.6], "O46": [2.36, 3.68, 0.62], "O47": [7.09, 8.46, 8.58], "O48": [8.7, 9.1, 10.72], "O49": [0.49, 5.1, 4.97], "O50": [6.51, 6.34, 4.71], "O51": [5.3, 9.49, 1.43], "O52": [7.25, 2.98, 0.43], "O53": [4.74, 7.32, 2.88], "O54": [7.56, 7.54, 2.14], "O55": [1.42, 7.8, 9.1], "O58": [5.41, 4.08, 4.95], "O59": [5.63, 11.22, 4.74], "O60": [5.69, 7.46, 0.14], "O61": [5.3, 10.74, 7.62], "O62": [3.23, 2.8, 8.75], "O63": [6.58, 2.21, 3.34], "O66": [8.53, 7.93, 5.56], "O67": [8.42, 3.54, 9.01], "O68": [8.36, 0.51, 4.25], "O69": [10.22, 8.76, 2.56], "Ti72": [10.5, 6.81, 2.64], "Ti73": [6.98, 0.18, 3.18], "Ti74": [1.63, 5.68, 11.19], "Ti75": [1.72, 3.09, 9.67], "Ti77": [5.17, 0.04, -0.06], "Ti79": [7.56, 7.59, 3.96], "Ti80": [9.52, 6.25, 5.78], "Ti82": [4.13, 7.96, 1.39], "Ti83": [2.07, 1.08, 3.35], "Ti84": [0.97, 6.35, 8.13], "Ti86": [8.1, 10.22, 8.91], "Ti88": [2.01, 10.69, 0.71], "Ti89": [1.34, 9.08, 3.36], "Ti92": [5.31, 2.24, 4.87], "Ti93": [-0.11, 8.26, 10.0], "Ti94": [6.13, 5.15, 6.41], "Ti95": [5.93, 7.3, 9.06], "Ti96": [2.6, 2.24, 7.12], "Ti97": [4.03, 4.43, 1.31], "Ti98": [9.54, -0.56, 1.03], "Ti101": [10.21, 3.28, 1.96], "Ti102": [6.27, 3.85, 9.61], "Ti103": [7.05, 3.52, 2.19], "Ti104": [2.36, 5.3, 4.89], "Ti105": [8.7, 5.25, 8.49], "Ti106": [7.01, 8.73, 0.94], "Ti107": [8.91, 2.33, 10.46], "Si108": [4.31, 1.96, 1.98]}}, {"charge": "−1", "unpaired_electrons": 1, "carriers": "some trapped elsewhere in the film", "lowest_of_the_charges_tried_at_fermi_levels": "unknown, as one charge has no reliable energy", "bonds_of_the_added_Si": "O at 1.67, O at 1.68, O at 1.69, Ti at 2.58 Å", "new_bonds_between_anions": ["O5–Si108 at 1.67 Å", "O37–Si108 at 1.68 Å", "O45–Si108 at 1.69 Å"], "atoms_with_most_spin": [{"atom": "Ti86", "spin": 0.82, "from_the_added_atom_angstrom": 6.2, "bonds": "O at 1.97, O at 1.99, O at 2.01, O at 2.13, O at 2.17, O at 2.19, O at 2.32 Å"}, {"atom": "Ti98", "spin": -0.82, "from_the_added_atom_angstrom": 5.9, "bonds": "O at 1.97, O at 2.02, O at 2.07, O at 2.16, O at 2.19, O at 2.21, O at 2.32 Å"}, {"atom": "Ti94", "spin": 0.81, "from_the_added_atom_angstrom": 5.7, "bonds": "O at 1.86, O at 1.95, O at 1.96, O at 2.05, O at 2.11 Å"}, {"atom": "Ti97", "spin": 0.68, "from_the_added_atom_angstrom": 2.6, "bonds": "O at 1.86, O at 1.95, O at 2.09, O at 2.14, O at 2.16, Si at 2.58 Å"}], "other_minima": [{"uncorrected_energy_over_this_in_hse06_ev": 0.31, "unpaired_electrons": 1}, {"uncorrected_energy_over_this_in_hse06_ev": 1.24, "unpaired_electrons": 1}, {"uncorrected_energy_over_this_in_hse06_ev": 1.32, "unpaired_electrons": 1}, {"uncorrected_energy_over_this_in_hse06_ev": 1.74, "unpaired_electrons": 1}], "unpaired_electrons_tried_in_either_method": [1], "starts": {"HSE06": 6, "r²SCAN": 37}, "largest_force_ev_per_angstrom": 0.031, "relaxed_positions_of_atoms_that_moved_over_0.15_angstrom": {"O1": [6.58, 10.35, 10.16], "O2": [5.81, 4.86, 2.29], "O3": [4.87, 4.58, 10.37], "O4": [4.25, 8.25, 8.59], "O5": [5.57, 0.93, 1.56], "O6": [2.47, 3.77, 5.9], "O7": [2.49, 10.34, 4.35], "O8": [7.0, 5.63, 9.29], "O9": [0.67, 9.57, 0.06], "O10": [2.65, 8.99, 1.83], "O11": [5.16, 6.28, 7.5], "O12": [2.5, 11.34, 7.71], "O13": [0.97, 10.83, 2.38], "O14": [11.08, 5.06, 2.07], "O15": [5.11, 8.51, 5.98], "O16": [8.02, 5.52, 6.73], "O17": [10.33, 3.56, 10.82], "O18": [1.37, 1.14, -0.41], "O20": [3.15, 6.32, 0.82], "O21": [10.51, 7.42, 6.71], "O22": [0.93, 2.74, 7.91], "O24": [3.85, 6.41, 5.17], "O26": [0.92, 2.41, 3.07], "O27": [9.65, 6.62, 9.19], "O29": [0.29, 6.89, 0.74], "O30": [7.79, 10.29, 1.95], "O31": [8.68, 4.05, 2.67], "O32": [4.41, 1.97, 6.47], "O33": [9.2, 1.66, 1.57], "O34": [2.32, 6.27, 6.89], "O35": [8.97, 0.61, 10.07], "O36": [1.49, 7.17, 3.56], "O37": [3.07, 0.9, 1.59], "O38": [1.5, 5.06, 9.39], "O39": [3.66, 10.59, 10.14], "O40": [3.3, 4.84, 3.31], "O42": [1.67, 1.38, 5.29], "O43": [0.5, 9.26, 5.12], "O45": [3.82, 1.94, 3.6], "O46": [2.35, 3.68, 0.62], "O47": [7.11, 8.37, 8.59], "O48": [8.71, 9.08, 10.75], "O50": [6.5, 6.32, 4.71], "O51": [5.29, 9.48, 1.46], "O52": [7.23, 2.99, 0.45], "O53": [4.72, 7.31, 2.88], "O54": [7.54, 7.54, 2.15], "O55": [1.45, 7.73, 9.15], "O58": [5.38, 4.08, 4.95], "O59": [5.63, 11.22, 4.75], "O60": [5.68, 7.45, 0.16], "O61": [5.3, 10.74, 7.61], "O62": [3.23, 2.78, 8.77], "O63": [6.57, 2.22, 3.33], "O64": [7.75, 1.04, 7.88], "O65": [9.74, 9.2, 8.36], "O66": [8.51, 7.89, 5.6], "O67": [8.44, 3.53, 9.03], "O68": [8.36, 0.52, 4.24], "O69": [10.22, 8.76, 2.56], "Ti72": [10.51, 6.8, 2.63], "Ti73": [6.98, 0.18, 3.18], "Ti74": [1.61, 5.69, 11.16], "Ti75": [1.71, 3.08, 9.67], "Ti77": [5.16, 0.03, -0.05], "Ti79": [7.56, 7.58, 3.98], "Ti80": [9.52, 6.22, 5.77], "Ti82": [4.12, 7.96, 1.4], "Ti83": [2.07, 1.07, 3.35], "Ti84": [0.97, 6.34, 8.12], "Ti86": [8.17, 10.22, 8.96], "Ti88": [2.01, 10.67, 0.71], "Ti89": [1.34, 9.08, 3.37], "Ti92": [5.3, 2.23, 4.88], "Ti93": [-0.12, 8.26, 9.97], "Ti94": [6.13, 5.13, 6.41], "Ti95": [5.93, 7.27, 9.07], "Ti96": [2.61, 2.22, 7.13], "Ti97": [4.01, 4.42, 1.32], "Ti98": [9.53, -0.58, 1.04], "Ti101": [10.21, 3.29, 1.99], "Ti102": [6.25, 3.84, 9.61], "Ti103": [7.05, 3.53, 2.2], "Ti104": [2.36, 5.29, 4.91], "Ti105": [8.69, 5.24, 8.49], "Ti106": [7.0, 8.72, 0.93], "Ti107": [8.9, 2.35, 10.5], "Si108": [4.32, 1.95, 1.98]}}, {"charge": "−2", "unpaired_electrons": 2, "carriers": "some trapped elsewhere in the film", "lowest_of_the_charges_tried_at_fermi_levels": "unknown, as one charge has no reliable energy", "correction_included_in_hse06_ev": -0.04, "bonds_of_the_added_Si": "O at 1.66, O at 1.68, O at 1.69, Ti at 2.59 Å", "new_bonds_between_anions": ["O5–Si108 at 1.68 Å", "O37–Si108 at 1.66 Å", "O45–Si108 at 1.69 Å"], "atoms_with_most_spin": [{"atom": "Ti94", "spin": 0.81, "from_the_added_atom_angstrom": 5.8, "bonds": "O at 1.86, O at 1.95, O at 1.96, O at 2.01, O at 2.13 Å"}, {"atom": "Ti98", "spin": 0.81, "from_the_added_atom_angstrom": 5.8, "bonds": "O at 1.98, O at 2.02, O at 2.06, O at 2.12, O at 2.23, O at 2.25, O at 2.27 Å"}, {"atom": "Ti90", "spin": 0.78, "from_the_added_atom_angstrom": 5.2, "bonds": "O at 1.97, O at 1.99, O at 2.00, O at 2.03, O at 2.04, O at 2.16 Å"}, {"atom": "Ti97", "spin": -0.69, "from_the_added_atom_angstrom": 2.6, "bonds": "O at 1.85, O at 1.96, O at 2.09, O at 2.15, O at 2.17, Si at 2.59 Å"}], "other_minima": [{"uncorrected_energy_over_this_in_hse06_ev": 0.93, "unpaired_electrons": 2}, {"uncorrected_energy_over_this_in_hse06_ev": 1.29, "unpaired_electrons": 2}], "unpaired_electrons_tried_in_either_method": [0, 2], "starts": {"HSE06": 3, "r²SCAN": 24}, "largest_force_ev_per_angstrom": 0.023, "relaxed_positions_of_atoms_that_moved_over_0.15_angstrom": {"O1": [6.61, 10.37, 10.18], "O2": [5.84, 4.85, 2.28], "O3": [4.88, 4.6, 10.36], "O5": [5.73, 0.92, 1.63], "O6": [2.45, 3.72, 5.89], "O7": [2.52, 10.32, 4.36], "O8": [7.04, 5.64, 9.32], "O9": [0.71, 9.59, 0.03], "O10": [2.7, 8.99, 1.79], "O11": [5.23, 6.26, 7.49], "O13": [1.11, 10.89, 2.35], "O14": [11.07, 5.1, 2.05], "O16": [8.04, 5.54, 6.74], "O17": [10.34, 3.6, 10.76], "O18": [1.34, 1.16, -0.42], "O20": [3.18, 6.31, 0.83], "O21": [10.52, 7.47, 6.73], "O22": [0.92, 2.74, 7.92], "O24": [3.87, 6.36, 5.17], "O26": [0.98, 2.46, 2.98], "O27": [9.67, 6.64, 9.18], "O29": [0.35, 6.91, 0.69], "O30": [7.86, 10.27, 1.97], "O31": [8.7, 4.01, 2.65], "O32": [4.35, 1.93, 6.43], "O33": [9.28, 1.63, 1.5], "O34": [2.33, 6.22, 6.89], "O35": [8.99, 0.58, 10.02], "O36": [1.51, 7.21, 3.51], "O37": [3.43, 0.83, 1.13], "O38": [1.54, 5.1, 9.4], "O39": [3.67, 10.46, 10.11], "O40": [3.31, 4.81, 3.3], "O42": [1.55, 1.39, 5.29], "O43": [0.43, 9.26, 5.01], "O45": [3.79, 1.84, 3.49], "O46": [2.37, 3.67, 0.63], "O47": [7.09, 8.43, 8.6], "O48": [8.73, 9.11, 10.72], "O50": [6.54, 6.28, 4.68], "O51": [5.34, 9.48, 1.5], "O52": [7.31, 3.0, 0.43], "O53": [4.74, 7.29, 2.88], "O54": [7.59, 7.54, 2.14], "O55": [1.43, 7.81, 9.07], "O56": [5.59, 1.83, 9.71], "O58": [5.37, 4.05, 4.94], "O59": [5.63, 11.2, 4.73], "O60": [5.71, 7.47, 0.16], "O61": [5.26, 10.64, 7.58], "O62": [3.23, 2.74, 8.75], "O63": [6.61, 2.24, 3.38], "O66": [8.51, 7.89, 5.6], "O67": [8.44, 3.5, 8.97], "O68": [8.36, 0.52, 4.24], "O69": [10.27, 8.81, 2.48], "Ti72": [10.53, 6.88, 2.6], "Ti73": [6.98, 0.16, 3.17], "Ti74": [1.65, 5.69, 11.18], "Ti75": [1.72, 3.08, 9.67], "Ti77": [5.1, 0.06, 0.02], "Ti79": [7.58, 7.57, 3.97], "Ti80": [9.55, 6.26, 5.78], "Ti82": [4.17, 7.95, 1.39], "Ti83": [2.03, 1.12, 3.57], "Ti86": [8.07, 10.23, 8.93], "Ti88": [2.08, 10.69, 0.66], "Ti90": [5.89, 1.65, 7.7], "Ti91": [1.57, 10.42, 6.12], "Ti92": [5.34, 2.19, 4.9], "Ti93": [-0.09, 8.29, 9.95], "Ti94": [6.16, 5.08, 6.4], "Ti95": [5.96, 7.25, 9.08], "Ti96": [2.59, 2.16, 7.14], "Ti97": [4.06, 4.4, 1.3], "Ti98": [9.59, -0.55, 1.01], "Ti100": [9.63, 9.2, 6.46], "Ti101": [10.24, 3.31, 1.94], "Ti102": [6.21, 3.75, 9.6], "Ti103": [7.07, 3.5, 2.19], "Ti104": [2.38, 5.23, 4.92], "Ti105": [8.68, 5.24, 8.51], "Ti106": [7.04, 8.75, 0.95], "Ti107": [8.94, 2.34, 10.44], "Si108": [4.41, 1.91, 1.92]}}]}